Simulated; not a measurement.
{"formula": "Zr6Fe2Al", "space_group": "Immm", "property": "orbital make-up of the electronic states", "method": {"name": "r²SCAN, with Löwdin's projections of the states", "program": "our DFT code", "known_error": "In our tests on 61 crystals, our DFT code and VASP agreed within 0.05 eV on a centre and 1 point on a share nine times in ten, but another choice of orbitals often changes a share by 10 to 60% of itself, and typically moves a centre by 0.1 eV, or by 0.3 for an early metal's d and 0.7 for a metal's p."}, "notes": ["Our DFT code projects the states on free atoms' orbitals, made orthogonal by Löwdin's method, and our own script averages over energy, so counts and shares are approximate.", "A shell's centre is the mean energy of the middle 80% of its filled states, over all its element's atoms, and its marks are the means around their 10% and 90% points. Its count includes its share of the bonds, so a formally empty shell has one too.", "Energies are from the Fermi level, and states are counted down to −12 eV, or −17 for Zr 4d and Al 3p. A shell may have gaps between its marks, so its centre is a mean and needn't be a level. Weight in a distant band can pull a mark far out, and the centre too.", "Densities of states are of both spins, and are converged to about 5%, except beside narrow peaks and in dips. Those at the Fermi level are averaged over about 0.1 eV, so beside a steep edge they take in its tail.", "The rest of the states lies in shells that aren't named, such as most elements' outer s, or in no orbital, as between the atoms. Most metals' empty p shells aren't projected on, so their neighbours' counts and shares take in part of that weight.", "The remaining notes are on the crystal's structure and ground state.", "r²SCAN puts the magnetic metals Cr, Fe and Co too low in energy beside many of their compounds, so one that has been made can seem unstable, most of all where that element is among its competing phases.", "r²SCAN can give a metal moments that are too large, or that the real one lacks, and can choose the wrong order."], "caution": "The crystal's structure or ground state is in some doubt; see the notes after the results.", "values": {"filled_shells": {"Zr 4d": {"electrons_per_atom": 3.1, "centre_eV": -1.65, "lower_mark_eV": -3.5, "upper_mark_eV": -0.3}, "Fe 3d": {"electrons_per_atom": 6.8, "centre_eV": -2.23, "lower_mark_eV": -3.4, "upper_mark_eV": -0.7}, "Al 3p": {"electrons_per_atom": 2.5, "centre_eV": -2.2, "lower_mark_eV": -4.0, "upper_mark_eV": -0.6}}, "states_at_the_fermi_level_per_eV_per_atom": 1.01, "mean_states_per_eV_per_atom_in_ranges_from_the_fermi_level": {"−1.5 to 0 eV": 1.12, "−0.3 to 0 eV": 1.03, "0 to 0.3 eV": 0.99, "0 to 1.5 eV": 1.1}, "shares_at_the_fermi_level_percent": {"Zr 4d": 69, "Fe 3d": 14, "Al 3p": 4, "the rest": 13}, "states_at_the_fermi_level_per_eV_per_atom_of_its_element": {"Zr 4d": 1.05, "Fe 3d": 0.62, "Al 3p": 0.34}}, "structure": {"cell": {"a": 8.478, "b": 8.596, "c": 9.915}, "sites": [["Zr", "8l", 0, 0.3031, 0.239], ["Zr", "8m", 0.1897, 0, 0.1753], ["Zr", "8n", 0.2918, 0.3066, 0], ["Fe", "4g", 0, 0.1718, 0], ["Fe", "4i", 0, 0, 0.382], ["Al", "2b", 0, 0.5, 0.5], ["Al", "2d", 0.5, 0, 0.5]], "relaxed_in": "r²SCAN", "starting_structure": "a calculated one from the Alexandria database"}, "ground_state": {"method": "r²SCAN", "program": "our DFT code", "energy_above_hull_meV_per_atom": 136, "magnetic_order": "antiferromagnetic", "kind_of_order_is_decided_in_this_method": false}, "notes_on_the_results": {"notes": ["Within 1.5 eV of the Fermi level the density of states, per eV and atom and averaged over about 0.1 eV, is highest (1.34) at +0.65 eV. Within 1.5 eV of the Fermi level it is lowest (0.84) at +1.45 eV.", "The remaining notes are on the crystal's structure and ground state.", "The magnetic order is undecided, since the lowest states are too close to rank with confidence.", "Against the structure on which the magnetic orders were first compared, the lowest one's relaxation shifts atoms by up to 0.06 Å."]}, "run_times": {"this_property": ["Our DFT code, r²SCAN single point with density of states (36 atoms, 80 k-points, 448-point k-mesh for the density of states, spin-polarised): 12 min on 16 vCPUs (Intel Xeon)."]}}